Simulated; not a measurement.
{"formula": "BaCuZn3", "space_group": "Cmcm", "property": "relaxed structure and formation energy", "method": {"name": "r²SCAN", "program": "dft", "known_error": "On alloys and other crystals with few anions or none in our tests, it missed measured formation enthalpies by 0.05 eV per atom and volumes by 1.5% on average. Its competing phases and elements may have used any of our builds. Put on one zero, their energies agreed within 0.13 meV per atom in nine of ten, but about one magnetic run in fifty ended in another state."}, "notes": ["A learned potential took the relaxation's first steps, and DFT finished it. No distortion of lower symmetry was looked for, except any that an order of spins or orbitals brings, so the crystal may be unstable against one.", "The hull is built from a list of measured and predicted phases of these elements, in the same method. Most of those were relaxed by a learned potential and then loosely by DFT, which in a few left the potential's cell as it was.", "In our tests the cohesive energies of 22 transition metals missed by 0.4 eV per atom on average, and a compound carries its elements' errors in proportion.", "The states at the Fermi level are averaged over about 0.1 eV.", "A label such as Zn1 counts that element's sites, in the structure's order.", "The formation energy is relative to bcc Ba, fcc Cu and hcp Zn.", "Our list of phases has no other structure of this formula, so none was compared."], "values": {"formation_energy_eV_per_atom": -0.133, "energy_above_hull_meV_per_atom": 79, "cohesive_energy_eV_per_atom": 2.2, "band_gap_eV": 0.0, "states_at_fermi_level_per_eV_per_atom": 0.59, "unenhanced_sommerfeld_coefficient_mJ_per_K2_per_mol_of_atoms": 1.39, "density_g_per_cm3": 6.68, "volume_Å3_per_atom": 19.74, "magnetic_order": "none", "dimensions_of_bonding": 3, "is_polar": false, "nearest_neighbours_Å": {"Cu–Zn": 2.53, "Ba–Zn": 3.21}, "neighbours": {"Ba": "12 Zn at 3.21 to 3.56 Å, 2 Ba at 3.50 Å and 4 Cu at 3.74 Å", "Cu": "6 Zn (4 at 2.53 and 2 at 2.64 Å), 2 Cu at 2.54 Å and 4 Ba at 3.74 Å [icosahedron]", "Zn1": "2 Cu at 2.64 Å, 6 Zn (2 at 2.69 and 4 at 2.92 Å) and 4 Ba (2 at 3.46 and 2 at 3.49 Å)", "Zn2": "2 Cu at 2.53 Å, 4 Zn (1 at 2.63, 1 at 2.69 and 2 at 2.92 Å) and 4 Ba (1 at 3.21, 2 at 3.27 and 1 at 3.56 Å) [2 more Zn at 3.55 Å]"}, "lowest_mixture_of_other_formulas": [{"formula": "BaCuZn2", "space_group": "P2_1/m", "share_of_atoms": 0.4, "formation_energy_eV_per_atom": -0.194, "structure_is_from": "Alexandria"}, {"formula": "BaZn5", "space_group": "Cmcm", "share_of_atoms": 0.3, "formation_energy_eV_per_atom": -0.26, "structure_is_from": "the Materials Project"}, {"formula": "BaCu2Zn3", "space_group": "Cmcm", "share_of_atoms": 0.3, "formation_energy_eV_per_atom": -0.19, "structure_is_from": "Alexandria"}], "energy_above_that_mixture_meV_per_atom": 79}, "structure": {"cell": {"a": 6.617, "b": 11.741, "c": 5.082}, "sites": [["Ba", "4c", 0, 0.3975, 0.25], ["Cu", "4a", 0, 0, 0], ["Zn", "4c", 0, 0.8029, 0.25], ["Zn", "8g", 0.1989, 0.1485, 0.25]], "relaxed_in": "r²SCAN", "before_relaxation": {"source": "a calculated one from the Alexandria database", "space_group": "Cmcm", "cell": {"a": 6.639, "b": 11.961, "c": 5.234}, "sites": [["Ba", "4c", 0, 0.393, 0.25], ["Cu", "4a", 0, 0, 0], ["Zn", "4c", 0, 0.8037, 0.25], ["Zn", "8g", 0.2038, 0.1456, 0.25]]}}, "notes_on_the_results": {"notes": ["No lower state came from starting with parallel spins."]}, "run_times": {"relaxation_and_ground_state": ["The learned potential PET-MAD, first guess at the structure, which DFT may not use (10 atoms): 10 s on 4 vCPUs (AMD EPYC).", "r²SCAN single point, 5 runs (10 atoms): from 13 s (160 k-points, light settings) to 28 s (420 k-points) on 4 vCPUs (AMD EPYC), summing to 95 s.", "r²SCAN relaxation, 2 runs (10 atoms): 9 s (420 k-points, 4 steps) and 12 s (192 k-points, 6 steps) on 16 vCPUs (AMD EPYC).", "r²SCAN single point with band energies (10 atoms, 252 k-points, bands at 202 k-points): 11 s on 16 vCPUs (AMD EPYC).", "Together these used 16 vCPU-minutes."]}}